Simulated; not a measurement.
{"formula": "NiPdAuSn", "space_group": "F-43m", "property": "relaxed structure and formation energy", "method": {"name": "r²SCAN", "program": "dft", "known_error": "On alloys and other crystals with few anions or none in our tests, it missed measured formation enthalpies by 0.05 eV per atom and volumes by 1.5% on average. Its competing phases and elements may have used any of our builds. Put on one zero, their energies agreed within 0.13 meV per atom in nine of ten, but about one magnetic run in fifty ended in another state."}, "notes": ["A learned potential took the relaxation's first steps, and DFT finished it. No distortion of lower symmetry was looked for, except any that an order of spins or orbitals brings, so the crystal may be unstable against one.", "The values with spin–orbit coupling rest on a further run, with no atom moved. All the others leave it out.", "The hull is built from a list of measured and predicted phases of these elements, in the same method. Most of those were relaxed by a learned potential and then loosely by DFT, which in a few left the potential's cell as it was.", "In our tests the cohesive energies of 22 transition metals missed by 0.4 eV per atom on average, and a compound carries its elements' errors in proportion.", "The states at the Fermi level are averaged over about 0.1 eV.", "Our list of phases has no other structure of this formula, so none was compared.", "r²SCAN puts grey tin, the reference for Sn, about 0.1 eV per atom too far below white tin, the metal (against the real difference in Mehl et al., arXiv:2010.07168). So a metal's formation energy can be about 0.1 eV too high for each Sn atom, as our fit to measured intermetallics also finds, with a wide scatter. That changes its energy above the hull only where elemental Sn is a competing phase."], "values": {"formation_energy_eV_per_atom": -0.169, "energy_above_hull_meV_per_atom": 96, "cohesive_energy_eV_per_atom": 4.03, "band_gap_eV": 0.0, "states_at_fermi_level_per_eV_per_atom": 0.44, "unenhanced_sommerfeld_coefficient_mJ_per_K2_per_mol_of_atoms": 1.03, "density_g_per_cm3": 12.68, "volume_Å3_per_atom": 15.74, "magnetic_order": "none", "formation_energy_with_spin_orbit_eV_per_atom": -0.17, "band_gap_with_spin_orbit_eV": 0.0, "states_at_fermi_level_with_spin_orbit_per_eV_per_atom": 0.44, "dimensions_of_bonding": 3, "is_polar": false, "nearest_neighbours_Å": {"Ni–Au": 2.73, "Ni–Sn": 2.73, "Pd–Au": 2.73}, "neighbours": {"Ni": "4 Au at 2.73 Å, 4 Sn at 2.73 Å and 6 Pd at 3.16 Å", "Pd": "4 Au at 2.73 Å, 4 Sn at 2.73 Å and 6 Ni at 3.16 Å", "Au": "4 Pd at 2.73 Å, 4 Ni at 2.73 Å and 6 Sn at 3.16 Å", "Sn": "4 Ni at 2.73 Å, 4 Pd at 2.73 Å and 6 Au at 3.16 Å"}, "lowest_mixture_of_other_formulas": [{"formula": "Pd2Sn", "space_group": "Pnma", "share_of_atoms": 0.375, "formation_energy_eV_per_atom": -0.528, "structure_is_from": "the Materials Project"}, {"formula": "Ni3Sn2", "space_group": "Pnma", "share_of_atoms": 0.312, "formation_energy_eV_per_atom": -0.215, "structure_is_from": "the Materials Project"}, {"formula": "Au", "share_of_atoms": 0.25}, {"formula": "Ni", "share_of_atoms": 0.062}], "energy_above_that_mixture_meV_per_atom": 96}, "structure": {"cell": {"a": 6.315}, "sites": [["Ni", "4a", 0, 0, 0], ["Pd", "4b", 0.5, 0.5, 0.5], ["Au", "4c", 0.25, 0.25, 0.25], ["Sn", "4d", 0.75, 0.75, 0.75]], "relaxed_in": "r²SCAN", "before_relaxation": {"source": "a calculated one from the Open Quantum Materials Database", "space_group": "F-43m", "cell": {"a": 6.399}, "sites": [["Ni", "4a", 0, 0, 0], ["Pd", "4b", 0.5, 0.5, 0.5], ["Au", "4c", 0.25, 0.25, 0.25], ["Sn", "4d", 0.75, 0.75, 0.75]]}}, "notes_on_the_results": {"notes": ["The formation energy is relative to ferromagnetic fcc Ni, fcc Pd (ferromagnetic in r²SCAN, unlike the real metal; the moments lower that metal by about 10 meV per Pd atom), fcc Au and grey Sn.", "No lower state came from starting with parallel or opposed spins."]}, "run_times": {"relaxation_and_ground_state": ["The learned potential PET-OMat, first guess at the structure, which DFT may not use (4 atoms): 8 s on 4 vCPUs (AMD EPYC).", "r²SCAN single point, 7 runs: from 7 s (4 atoms, 8×8×8 k-mesh, light settings) to 34 s (8 atoms, 256 k-points, spin-polarised, light settings) on 4 vCPUs (Intel Xeon), summing to 99 s.", "r²SCAN relaxation, 2 runs (4 atoms): 11 s (9×9×9 k-mesh, 5 steps) and 23 s (15×15×15 k-mesh, 4 steps) on 4 vCPUs (Intel Xeon).", "r²SCAN single point with band energies (4 atoms, 9×9×9 k-mesh, bands at 132 k-points): 17 s on 4 vCPUs (Intel Xeon).", "r²SCAN single point with density of states (4 atoms, 13×13×13 k-mesh): 14 s on 4 vCPUs (Intel Xeon).", "r²SCAN+SOC single point with density of states (4 atoms, 13×13×13 k-mesh): 9 s on 16 vCPUs (AMD EPYC).", "Together these used 14 vCPU-minutes."]}}